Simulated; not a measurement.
{"formula": "AcCl3", "space_group": "P6_3/m", "property": "refractive index and optical absorption", "method": {"name": "r²SCAN+rVV10 by independent particles, moved to HSE06's gap, without excitons, local fields, phonons or spin–orbit coupling", "program": "dft", "known_error": "In our tests on 54 crystals with direct gaps over 1.2 eV, it missed the refractive index measured below the gap by 3% on average, while Abbe numbers were about a quarter too high, and absorption near the edge was often only half the measured."}, "notes": ["The onsets rest on HSE06's gap, which is too narrow in such halides, and leave out excitons, which lower a real edge and so take back part of that error. In our tests on five, that gap lay from 1.5 eV under the measured edge of absorption to 0.3 above it.", "The remaining notes are on the crystal's structure and ground state.", "The gap of a halide in r²SCAN+rVV10 is typically 25 to 35% too narrow, by our tests."], "caution": "Some of these results are doubtful; see the notes after them.", "structure": {"cell": {"a": 7.615, "c": 4.553}, "sites": [["Ac", "2c", "1/3", "2/3", 0.25], ["Cl", "6h", 0.3861, 0.0867, 0.25]], "relaxed_in": "r²SCAN+rVV10", "starting_structure": "a measured one from the Crystallography Open Database"}, "values": {"refractive_index_at_long_wavelengths": 1.83, "electronic_permittivity": 3.37, "refractive_index_at_589_nm": 1.86, "refractive_index_at_589_nm_by_polarisation": {"across c": 1.85, "along c": 1.88}, "birefringence_at_long_wavelengths": 0.028, "birefringence_at_589_nm": 0.03, "abbe_number": 45, "onset_of_direct_absorption_at_1_per_μm_eV": 6.92, "onset_above_band_gap_eV": 0.55, "onset_of_direct_absorption_at_10_per_μm_eV": 7.28, "direct_absorption_at_589_nm_per_μm": 0, "efficiency_of_an_ideal_solar_cell_0.5_μm_thick_by_direct_absorption_percent": 0.0}, "ground_state": {"method": "r²SCAN+rVV10", "program": "dft", "energy_above_hull_meV_per_atom": 0, "magnetic_order": "none"}, "notes_on_the_results": {"notes": ["Every transition is moved up by 0.80 eV, which makes the least direct gap 6.38 eV, as in HSE06. That is also its band gap, to within 0.02 eV.", "The transition across r²SCAN+rVV10's least direct gap, at Γ, is forbidden or nearly so: its Kane energy 2|p|²/m is under 0.01 eV. The first transition at that point whose mean Kane energy is 1 eV or more lies 1.08 eV higher.", "Direct absorption that is under 1 per μm, but can still matter in a thick piece, begins at the least direct gap of 6.38 eV.", "Some polarisation reaches 1 per μm at 6.89 eV, and at 7.06 eV all of them do, a spread of 0.17 eV. By axis, it is first reached at 6.89 eV across c and 7.06 eV along c.", "Up to 13 eV, the mean ε₂, smoothed, has a peak of 8.3 at 9.3 eV.", "Spin–orbit coupling, which is left out, narrows the least direct gap by 0.09 eV, and may move the onsets by as much.", "The remaining notes are on the crystal's structure and ground state.", "Learned potentials relaxed some other structures of this formula and put them higher, and DFT didn't calculate them, so one may still be lower."]}, "run_times": {"this_property": ["HSE06 single point with band energies (8 atoms, 36 k-points, bands at 2 k-points): 81 s on 16 vCPUs (AMD EPYC).", "r²SCAN+rVV10 single point with independent-particle optics, 2 runs (8 atoms, 96 k-points): 22 s (1 k-point for the optics, 50 empty bands) and 3.1 min (69 empty bands) on 4 vCPUs (AMD EPYC).", "Together these used 36 vCPU-minutes."]}}